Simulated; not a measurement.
{"formula": "Cs2CaF4", "space_group": "I4/mmm", "property": "refractive index and optical absorption", "method": {"name": "r²SCAN by independent particles, moved to HSE06's gap, without excitons, local fields, phonons or spin–orbit coupling", "program": "dft", "known_error": "In our tests on 54 crystals with direct gaps over 1.2 eV, it missed the refractive index measured below the gap by 3% on average, while Abbe numbers were about a quarter too high, and absorption near the edge was often only half the measured."}, "notes": ["The onsets rest on HSE06's gap, which is too narrow in such halides, and leave out excitons, which lower a real edge and so take back part of that error. In our tests on five, that gap lay from 1.5 eV under the measured edge of absorption to 0.3 above it.", "The remaining notes are on the crystal's structure and ground state.", "The gap of a halide in r²SCAN is typically 25 to 35% too narrow, by our tests."], "structure": {"cell": {"a": 4.491, "c": 14.869}, "sites": [["Cs", "4e", 0, 0, 0.3508], ["Ca", "2a", 0, 0, 0], ["F", "4c", 0, 0.5, 0], ["F", "4e", 0, 0, 0.1513]], "relaxed_in": "r²SCAN", "starting_structure": "a calculated one from the Materials Project"}, "values": {"refractive_index_at_long_wavelengths": 1.5, "electronic_permittivity": 2.25, "refractive_index_at_589_nm": 1.51, "birefringence_at_long_wavelengths": 0.003, "birefringence_at_589_nm": 0.003, "abbe_number": 84, "onset_of_direct_absorption_at_1_per_μm_eV": 8.37, "onset_above_band_gap_eV": 0.18, "onset_of_direct_absorption_at_10_per_μm_eV": 9.15, "direct_absorption_at_589_nm_per_μm": 0, "efficiency_of_an_ideal_solar_cell_0.5_μm_thick_by_direct_absorption_percent": 0.0}, "ground_state": {"method": "r²SCAN", "program": "dft", "energy_above_hull_meV_per_atom": 0, "magnetic_order": "none"}, "notes_on_the_results": {"notes": ["Every transition is moved up by 1.19 eV, which makes the least direct gap 8.35 eV, as in HSE06. The band gap in HSE06 is 8.19 eV, and without phonons nothing is absorbed between the two.", "The transition across r²SCAN's least direct gap, at Γ, is allowed: its Kane energy 2|p|²/m is 4.72 eV, as a mean over polarisations (4.9 across c and 4.3 along c). That is summed over the 3 transitions within about 0.03 eV of the lowest.", "The polarisations' onsets lie close together: their spread, from where one reaches 1 per μm to where all do, is 0.03 eV.", "Up to 15 eV, the mean ε₂, smoothed, has peaks of 2.5 at 11.3 eV and 4.7 at 14.3 eV."]}, "run_times": {"this_property": ["HSE06 single point with band energies (7 atoms, 75 k-points, bands at 5 k-points): 10 s on 16 vCPUs (AMD EPYC).", "r²SCAN single point with independent-particle optics, 2 runs (7 atoms, 147 k-points): 4 s (1 k-point for the optics, 26 empty bands) and 68 s (39 empty bands) on 4 vCPUs (AMD EPYC).", "Together these used 7.5 vCPU-minutes."]}}